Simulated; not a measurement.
{"formula": "Cd2P6O17", "space_group": "P2_1/c", "property": "point defect", "of": {"defect": "interstitial O"}, "method": {"name": "r²SCAN supercell at one k-point, searched from several starting structures in PBEsol, corrected for its size, and set against HSE06's band edges", "program": "VASP 6.6.1, with our DFT code for the band edges and the permittivity, and pydefect 0.10.1 for the correction"}, "notes": ["Each charge's spin was chosen at a k-point that splits degenerate levels, and in PBEsol unless another came close there, so a higher one may be the true one. Only its likeliest places were calculated, so a lower one may have been missed. Only the nearest neighbours are listed, so longer bonds may be left out.", "The remaining notes are on the crystal's structure and ground state.", "The gap in r²SCAN is typically 20 to 30% too narrow, by our tests."], "caution": "Some of these results are doubtful; see the notes after them.", "values": {"stable_charges": null, "transition_levels": null, "formation_energy_with_fermi_level_at_valence_band_top_eV": null, "formation_energy_with_fermi_level_in_mid_gap_eV": null}, "structure": {"cell": {"a": 5.518, "b": 18.145, "c": 7.64, "beta": 111.66}, "sites": [["Cd", "4e", 0.4042, 0.0722, 0.6421], ["P", "4e", 0.0064, 0.0299, 0.1948], ["P", "4e", 0.2123, 0.6773, 0.0269], ["P", "4e", 0.2354, 0.6689, 0.4216], ["O", "2a", 0, 0, 0], ["O", "4e", 0.0115, 0.1178, 0.1578], ["O", "4e", 0.0136, 0.1275, 0.5345], ["O", "4e", 0.1019, 0.7402, 0.4605], ["O", "4e", 0.2392, 0.5117, 0.279], ["O", "4e", 0.2654, 0.0113, 0.3423], ["O", "4e", 0.3228, 0.6875, 0.2538], ["O", "4e", 0.442, 0.6651, 0.9751], ["O", "4e", 0.4503, 0.6396, 0.5841]], "relaxed_in": "r²SCAN", "starting_structure": "a measured one from the Crystallography Open Database"}, "ground_state": {"method": "r²SCAN", "program": "our DFT code", "energy_above_hull_meV_per_atom": 2, "magnetic_order": "none"}, "notes_on_the_results": {"notes": ["By its imaginary polar vibration the perfect crystal would distort at 0 K, and these numbers are for the undistorted form.", "Charges from +2 to −2 were calculated, in a supercell of 150 atoms whose images lie 10.9 Å apart. There, at one mean-value k-point, away from Γ, VASP relaxed 16 defect structures with PBEsol, and then, with r²SCAN, the best at each charge that the defect held. A relaxation stops, often at its first step in the second functional, once it is predicted to gain under 4 meV more in the first or 8 meV in the second, and that gain is counted. One that runs out of steps may have up to 50 meV left. The size correction (after Kumagai and Oba) uses a static permittivity taken as 4.6 to 8.6 by axis. In our DFT code's perturbation theory with r²SCAN a polar vibration is imaginary, at 31i cm⁻¹, so the crystal has no static permittivity of its own, and that vibration is taken as real and very soft.", "The band edges are HSE06's, by our DFT code, 6.4 eV apart. Aligned by the mean electrostatic potential, HSE06's valence-band top lies 0.85 eV below r²SCAN's, and its conduction-band bottom 0.38 eV above r²SCAN's, whose gap is 5.21 eV with the supercell's settings. Unless it is said below, a deep level stays put while those edges move, so its depth changes by that edge's shift.", "The defect's levels aren't settled, since at a charge of +2 and −2 a run didn't finish or didn't settle.", "The study goes on without counting those runs of the defect, so none of the numbers below is settled. That leaves no calculated state at a charge of +2, though one there may be stable. It may lie far lower, so any formation energy below may be far too high, and any charge beyond those that were calculated is a guess. As the Fermi level rises through the gap, the defect's charge goes from +1 to 0, then −1, then −2. (+1/0) lies 1.69 eV above the valence-band top and 4.76 eV below the conduction-band bottom. (0/−1) lies 2.41 eV above the valence-band top and 4.03 eV below the conduction-band bottom. (−1/−2) lies 3.28 eV above the valence-band top and 3.16 eV below the conduction-band bottom.", "At a charge of −2, it has 1 P at 1.49 Å, and one P atom has moved 1.0 Å towards it. At a charge of −1, with one unpaired electron and 91% of the atoms' spin on three O, it has 1 P at 1.50 Å, and one P atom has moved 0.9 Å towards it. At a charge of 0, it has 1 O at 1.57 Å and 1 P at 1.66 Å. At a charge of +1, with one unpaired electron and 77% of the atoms' spin on one O, it has 1 O at 1.35 Å.", "Formation energy, not settled: 2.42 eV with the Fermi level in mid-gap (1.54 eV at the valence-band top and −3.97 eV at the conduction-band bottom), under the conditions of growth that favour the defect most, with a chemical potential, counted from the element at 0 K, of −1.10 eV for O, in equilibrium with O₂ gas at 1000 K and 1 bar. Under the conditions that favour it least, it costs 1.89 eV more. Where the energy is below zero, the defect would form until it had moved the Fermi level. These energies put the crystal 2 meV per atom above its competing phases of other formulas, which is within the functional's error, so it is taken as level with them, which narrows the chemical potentials' range or fixes them.", "At a charge of −2 the defect can capture a hole from the valence-band top, which frees 3.28 eV. Its luminescence isn't settled, since its levels aren't, so these numbers are only for information. The atoms then move, by 5.1 amu^½ Å in mass-weighted distance, and give 1.07 eV to phonons, so the emission peaks at 2.21 eV. Of that relaxation, 0.31 eV is the correction for the cell's size, mostly for the ions' polarisation beyond it. The motion and its forces are only those within the cell. By the forces that set off that motion, the phonons' mean energy is 69 meV, and so the Huang–Rhys factor is 16. That makes the band 0.64 eV wide at half its height in the cold, and 0.68 eV at 300 K. The two states' parabolas cross 1.1 eV up, which is the classical barrier to capture without light. Any error in HSE06's gap passes into these energies.", "At a charge of −2 at least one starting structure didn't settle, or rearranged the whole cell, and is left out."], "on_the_method": {"known_error": "This sort of defect wasn't checked systematically, but donors' levels deeper than 0.1 eV were 0.4 eV from measured ones on average, and anion vacancies' 0.6 eV; formation energies were 0.5 eV off for Schottky and Frenkel pairs, nearly all in halides, and a like calculation of neutral oxygen vacancies was 0.8 eV off."}}, "run_times": {"this_property": ["Our DFT code, r²SCAN single point (50 atoms, 16 k-points): 8 s on 16 vCPUs (AMD EPYC).", "Our DFT code, HSE06 single point with band energies (50 atoms, 10 k-points, bands at 3 k-points): 4.5 min on 32 vCPUs (Intel Xeon).", "Our DFT code, r²SCAN single point with band energies (50 atoms, 24 k-points, bands at 4 k-points): 15 s on 16 vCPUs (AMD EPYC).", "Our DFT code, r²SCAN DFPT Γ-point phonons, permittivity and Born charges with their ground state (50 atoms, 16 k-points, further k-points of its own for the field's response): 6.1 min on 16 vCPUs (Intel Xeon).", "pydefect, finite-size charge corrections, 15 runs: 2 to 4 s each on 4 vCPUs (AMD EPYC), summing to 39 s.", "Its runs, timed or not, include those on the perfect crystal, and any on an element, but not those behind its hull of competing phases."]}}